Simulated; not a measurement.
{"material": "amorphous SiO₂/largely crystalline HfO₂ with an oxide layer of 75% Ga and 25% Sm", "family": "dipole layers between amorphous silica and largely crystalline hafnia", "design": {"dopant": "Ga", "codopant": "Sm", "share": 25}, "added_cations_1e14_per_cm2": {"Ga": 5.44, "Sm": 1.81}, "method": "Learned potentials made this structure. NEP89 quenched the two films, and PET-MAD relaxed them, and then, with every mass set to 25 u, melted the middle of the stack at 5000 K, held it at 3200 K for 4.5 ps, cooled it to 1400 K in 9 ps and then to 100 K, and relaxed it. r²SCAN in our DFT code at 500 eV (PAW, Γ point, dipole correction) then relaxed it for up to 12 steps, towards 0.12 eV/Å. Atoms tagged 0 stayed where the potentials put them, and those tagged 2 moved as one body. The undoped stacks' and crystalline oxides' values were calculated beforehand in our DFT code, with the same PAW files. A threshold shift is the vacuum step of a blank, which is the same stack with a layer of HfO₂, less this stack's. The learned potential is poor for open 4f shells, so it melted Y in place of Sm, and only the DFT relaxation tells the two apart. There Sm is trivalent, with its 4f electrons held in the core, so their levels are left out of the gap.", "check_against_measurements": "This method missed its check: for six elements, differences between mean shifts were 0.32 V off, where 0.25 was allowed and predicting no change gives 0.44. That supports a large change's direction, and not its size. The other quantities are unchecked. No measured shift was compared for Ga. No measured shift was compared for Sm.", "limits": "There is no silicon channel, gate metal or fixed charge, and the layer was put at the interface by hand. The potentials have no explicit long-range electrostatics. PET-MAD's energies favour large dipoles more than r²SCAN's do, so it probably exaggerates differences between layers. The slab's free faces can set its gap. The melt's height is fixed by an assumed volume for each oxide, which the added thickness mostly repeats.", "note": "This is one small glass. Its step scatters from glass to glass by 0.6 to 1.2 V, depending on the layer, so only the mean of many is a prediction. A state's shares are as our DFT code divides it among the atoms, and another division would give other shares.", "caution": "Some of these results are doubtful; see the notes after them.", "zero_of_the_shifts": "The blank only adds HfO₂ to HfO₂, which should shift nothing, yet its vacuum step lies 0.26 ± 0.05 V from that of the stack with no layer, for an unknown cause. So the zero of these shifts is unsure by about that much, and those from the blank were mostly more negative than the measured ones. This layer's mean shift is negative from the blank and positive from the stack with no layer, so the calculation doesn't show which way it moves a threshold.", "threshold_shift_of_all_cells_V": {"mean": -0.118, "standard_error": 0.086, "cells": 127, "mean_from_the_stack_with_no_layer": 0.145}, "r2SCAN": {"vacuum_step_hafnia_less_silica_eV": -1.589, "slab_gap_eV": 4.028, "highest_filled_state_shares": {"Si": 0.0, "O": 0.94, "Hf": 0.06, "Ga": 0.0, "Sm": 0.0}, "lowest_empty_state_shares": {"Si": 0.03, "O": 0.49, "Hf": 0.35, "Ga": 0.13, "Sm": 0.01}, "threshold_shift_V": -0.277, "largest_force_left_eV_per_angstrom": 0.096, "dopants": {"Ga": {"effective_coordination_number": 3.68, "oxygen_bond_angstrom": 1.83, "share_of_its_oxygens_on_Si": 0.67, "share_of_its_oxygens_on_Hf": 0.33}, "Sm": {"effective_coordination_number": 5.48, "oxygen_bond_angstrom": 2.339, "share_of_its_oxygens_on_Si": 0.64, "share_of_its_oxygens_on_Hf": 0.55}}, "Si_O_Si_bridges": 38, "oxygens_on_one_Si": 20, "O_O_bonds": 0}, "structure_from_the_learned_potentials": {"cell_angstrom": [10.5, 10.5, 29.0], "elements": "Si O O O O Si O Si O O O O O O O O Si O O O O Si Si O Si Si Si Si O O O O O O O O O Si O O O Si Si O O O Si O Si Si Si Si O O Si O O O O O O O Si Si O O Si Si O Si O O O O O O O Hf O O O O O O Hf Hf Hf Hf Hf Hf Hf O O Hf Hf Hf Hf Hf Hf Hf Hf Hf Hf O O O O O Hf O O O Hf O O Hf O O O O O O O O O O O O O Hf O O Hf O O O O O Hf O O O O O O O O O Ga Sm Ga O O O Ga Sm Ga O O Ga O O O Ga", "tags": "00000110011001011111111110001000100000011011111001110100100101001111111022111212111212111222212111111221221221112122111222122212221122221112211211111111111111111111", "positions_angstrom": [[9.438, 1.567, 7.408], [3.667, 6.087, 7.567], [10.252, 8.343, 5.787], [7.912, 2.169, 7.56], [0.241, 3.894, 8.689], [2.109, 5.036, 11.539], [3.946, 2.278, 16.155], [0.986, 3.529, 7.315], [6.335, 0.138, 7.322], [6.215, 6.638, 12.114], [5.835, 0.247, 11.504], [3.45, 8.221, 9.09], [4.907, 9.695, 5.43], [10.395, 0.99, 11.311], [9.073, 8.654, 8.286], [5.036, 2.728, 11.544], [2.6, 4.194, 14.31], [1.596, 8.228, 13.11], [9.53, 4.161, 10.889], [9.708, 7.091, 12.41], [2.262, 3.527, 10.993], [6.688, 6.445, 10.552], [10.463, 8.278, 13.169], [5.143, 6.69, 16.521], [10.306, 5.021, 9.748], [6.342, 1.71, 7.677], [2.511, 9.424, 8.5], [1.383, 8.343, 5.991], [3.456, 5.913, 11.507], [2.467, 2.821, 7.438], [5.47, 8.047, 7.371], [5.261, 2.635, 6.861], [4.424, 8.791, 12.777], [9.355, 0.16, 6.627], [1.267, 4.969, 6.641], [10.402, 2.577, 6.552], [9.43, 6.233, 9.027], [3.481, 10.419, 5.842], [10.253, 1.352, 8.802], [1.72, 10.329, 9.566], [5.427, 6.619, 9.565], [2.72, 5.62, 6.321], [4.446, 1.948, 14.636], [7.174, 4.921, 10.433], [5.783, 1.705, 9.197], [3.223, 0.509, 11.838], [9.858, 0.76, 12.85], [7.583, 8.795, 6.042], [6.082, 9.27, 6.507], [6.036, 1.722, 10.789], [4.555, 10.359, 12.47], [9.22, 7.826, 9.618], [2.229, 6.995, 5.557], [10.117, 9.065, 10.305], [9.071, 9.065, 6.698], [2.196, 9.582, 5.272], [1.67, 4.04, 15.633], [1.453, 8.596, 7.597], [3.56, 4.339, 5.654], [7.78, 7.62, 10.343], [3.37, 10.364, 7.482], [1.031, 5.732, 10.548], [4.518, 7.212, 8.379], [3.714, 2.834, 6.341], [7.55, 2.319, 10.9], [0.514, 1.301, 13.847], [6.583, 6.799, 15.827], [8.014, 3.805, 11.268], [4.752, 0.532, 13.981], [0.16, 0.152, 9.955], [8.426, 1.384, 13.253], [3.457, 1.497, 5.411], [0.244, 9.817, 21.702], [3.749, 2.043, 21.91], [8.911, 8.692, 20.11], [9.672, 9.658, 12.932], [5.468, 0.646, 19.668], [7.248, 0.57, 23.29], [2.072, 6.987, 16.105], [7.243, 9.816, 21.703], [3.756, 4.211, 17.742], [6.856, 5.29, 15.255], [1.845, 3.503, 19.528], [5.495, 6.977, 23.721], [5.808, 7.653, 18.397], [3.747, 0.569, 23.289], [9.188, 1.781, 17.367], [7.294, 10.477, 19.554], [5.099, 4.284, 16.213], [1.996, 8.408, 22.186], [8.996, 3.161, 22.206], [8.994, 4.535, 23.675], [1.997, 1.72, 23.726], [2.023, 7.525, 18.178], [5.496, 8.407, 22.186], [0.042, 9.588, 19.612], [2.441, 2.489, 17.748], [7.22, 3.804, 19.523], [8.453, 4.867, 16.924], [3.921, 4.872, 19.65], [3.903, 9.99, 19.606], [7.245, 5.827, 23.3], [3.745, 5.828, 23.3], [5.581, 8.646, 20.11], [8.995, 6.976, 23.721], [5.494, 9.782, 23.653], [5.535, 5.966, 19.382], [1.994, 4.535, 23.675], [5.497, 3.159, 22.207], [8.565, 5.34, 18.978], [9.932, 3.642, 17.739], [0.599, 5.886, 17.928], [0.245, 5.826, 23.299], [3.214, 2.705, 13.74], [3.744, 4.567, 21.721], [0.247, 0.57, 23.289], [5.361, 3.39, 20.145], [10.318, 8.149, 14.845], [2.814, 0.909, 18.764], [0.245, 4.568, 21.719], [5.495, 4.535, 23.674], [7.246, 4.569, 21.72], [3.918, 8.488, 18.139], [0.246, 2.046, 21.91], [8.999, 9.78, 23.654], [1.994, 6.976, 23.719], [9.383, 0.218, 16.091], [3.746, 7.291, 21.904], [0.245, 7.29, 21.902], [8.996, 8.406, 22.186], [3.949, 4.975, 14.702], [9.107, 3.244, 20.192], [1.998, 3.159, 22.206], [8.997, 1.719, 23.728], [7.245, 7.29, 21.903], [7.248, 2.045, 21.912], [0.816, 1.697, 16.954], [6.618, 4.189, 17.578], [10.495, 4.61, 19.463], [5.499, 1.72, 23.728], [1.997, 9.782, 23.654], [1.981, 8.846, 19.958], [7.494, 1.924, 18.587], [3.741, 9.816, 21.701], [1.716, 4.886, 13.143], [7.56, 6.882, 17.17], [9.447, 0.562, 19.018], [8.385, 2.99, 15.856], [3.274, 2.298, 11.747], [8.209, 6.192, 13.532], [1.805, 8.378, 14.931], [2.501, 6.238, 19.578], [9.574, 5.659, 15.425], [2.084, 9.942, 15.721], [4.451, 7.166, 12.168], [8.934, 8.654, 16.483], [0.795, 5.598, 16.093], [5.838, 2.822, 14.715], [7.263, 7.838, 14.829], [0.694, 0.562, 15.48], [7.855, 4.082, 12.884], [0.27, 8.584, 17.887], [7.115, 9.298, 17.967], [7.682, 2.708, 14.188]]}, "structure_after_r2SCAN": {"cell_angstrom": [10.5, 10.5, 29.0], "elements": "Si O O O O Si O Si O O O O O O O O Si O O O O Si Si O Si Si Si Si O O O O O O O O O Si O O O Si Si O O O Si O Si Si Si Si O O Si O O O O O O O Si Si O O Si Si O Si O O O O O O O Hf O O O O O O Hf Hf Hf Hf Hf Hf Hf O O Hf Hf Hf Hf Hf Hf Hf Hf Hf Hf O O O O O Hf O O O Hf O O Hf O O O O O O O O O O O O O Hf O O Hf O O O O O Hf O O O O O O O O O Ga Sm Ga O O O Ga Sm Ga O O Ga O O O Ga", "tags": "00000110011001011111111110001000100000011011111001110100100101001111111022111212111212111222212111111221221221112122111222122212221122221112211211111111111111111111", "positions_angstrom": [[9.438, 1.567, 7.408], [3.667, 6.087, 7.567], [10.252, 8.343, 5.787], [7.912, 2.169, 7.56], [0.241, 3.894, 8.689], [2.172, 5.099, 11.488], [4.005, 2.395, 16.166], [0.986, 3.529, 7.315], [6.335, 0.138, 7.322], [6.187, 6.682, 12.12], [5.898, 0.313, 11.529], [3.45, 8.221, 9.09], [4.907, 9.695, 5.43], [10.443, 1.048, 11.301], [9.073, 8.654, 8.286], [5.113, 2.793, 11.55], [2.662, 4.305, 14.287], [1.817, 8.284, 13.152], [9.567, 4.229, 10.919], [9.936, 7.184, 12.373], [2.376, 3.596, 10.955], [6.675, 6.457, 10.571], [10.682, 8.346, 13.173], [5.176, 6.798, 16.524], [10.332, 5.042, 9.735], [6.342, 1.71, 7.677], [2.511, 9.424, 8.5], [1.383, 8.343, 5.991], [3.475, 6.041, 11.452], [2.467, 2.821, 7.438], [5.47, 8.047, 7.371], [5.261, 2.635, 6.861], [4.554, 8.874, 12.836], [9.355, 0.16, 6.627], [1.267, 4.969, 6.641], [10.402, 2.577, 6.552], [9.43, 6.233, 9.027], [3.481, 10.419, 5.842], [10.253, 1.352, 8.802], [1.734, 10.327, 9.577], [5.462, 6.622, 9.536], [2.72, 5.62, 6.321], [4.514, 2.056, 14.651], [7.182, 4.939, 10.485], [5.811, 1.726, 9.207], [3.288, 0.576, 11.882], [9.968, 0.846, 12.859], [7.583, 8.795, 6.042], [6.082, 9.27, 6.507], [6.094, 1.772, 10.792], [4.629, 10.44, 12.513], [9.232, 7.836, 9.624], [2.229, 6.995, 5.557], [10.101, 9.107, 10.304], [9.071, 9.065, 6.698], [2.196, 9.582, 5.272], [1.727, 4.179, 15.608], [1.453, 8.596, 7.597], [3.56, 4.339, 5.654], [7.82, 7.6, 10.406], [3.37, 10.364, 7.482], [1.08, 5.757, 10.488], [4.518, 7.212, 8.379], [3.714, 2.834, 6.341], [7.616, 2.351, 10.897], [0.613, 1.455, 13.83], [6.622, 6.891, 15.836], [8.058, 3.834, 11.293], [4.825, 0.634, 14.014], [0.177, 0.175, 9.959], [8.514, 1.414, 13.288], [3.457, 1.497, 5.411], [0.3, 9.946, 21.749], [3.804, 2.172, 21.957], [8.968, 8.834, 20.15], [9.895, 9.735, 12.979], [5.554, 0.75, 19.758], [7.303, 0.7, 23.338], [2.184, 7.103, 16.183], [7.299, 9.945, 21.75], [3.812, 4.327, 17.767], [6.91, 5.379, 15.281], [1.896, 3.6, 19.553], [5.551, 7.106, 23.768], [5.853, 7.773, 18.412], [3.802, 0.698, 23.336], [9.286, 1.88, 17.371], [7.368, 10.577, 19.59], [5.152, 4.402, 16.224], [2.051, 8.537, 22.233], [9.052, 3.29, 22.253], [9.05, 4.664, 23.722], [2.053, 1.85, 23.773], [2.11, 7.622, 18.248], [5.552, 8.536, 22.233], [0.117, 9.702, 19.66], [2.519, 2.606, 17.775], [7.275, 3.876, 19.536], [8.496, 4.95, 16.936], [3.981, 4.971, 19.684], [3.98, 10.103, 19.656], [7.301, 5.956, 23.348], [3.801, 5.957, 23.347], [5.639, 8.74, 20.147], [9.051, 7.105, 23.768], [5.55, 9.911, 23.7], [5.566, 6.081, 19.382], [2.049, 4.664, 23.722], [5.553, 3.288, 22.254], [8.625, 5.422, 18.979], [9.992, 3.739, 17.762], [0.693, 5.979, 17.978], [0.301, 5.956, 23.346], [3.292, 2.81, 13.745], [3.8, 4.696, 21.768], [0.302, 0.7, 23.336], [5.423, 3.512, 20.19], [10.496, 8.193, 14.836], [2.921, 1.027, 18.78], [0.3, 4.698, 21.767], [5.551, 4.664, 23.722], [7.302, 4.698, 21.767], [3.978, 8.613, 18.172], [0.302, 2.174, 21.958], [9.054, 9.909, 23.701], [2.05, 7.106, 23.766], [9.499, 0.339, 16.074], [3.802, 7.42, 21.951], [0.3, 7.419, 21.95], [9.052, 8.535, 22.233], [4.015, 5.083, 14.683], [9.168, 3.353, 20.239], [2.053, 3.288, 22.253], [9.052, 1.848, 23.775], [7.301, 7.419, 21.95], [7.304, 2.174, 21.959], [0.909, 1.826, 16.952], [6.658, 4.256, 17.599], [10.547, 4.698, 19.499], [5.554, 1.849, 23.775], [2.053, 9.911, 23.702], [2.06, 8.968, 20.019], [7.582, 2.014, 18.616], [3.797, 9.945, 21.748], [1.788, 4.955, 13.093], [7.566, 6.963, 17.202], [9.553, 0.664, 19.017], [8.453, 3.078, 15.868], [3.348, 2.366, 11.762], [8.303, 6.321, 13.467], [1.961, 8.483, 14.986], [2.57, 6.348, 19.658], [9.638, 5.814, 15.504], [2.179, 10.084, 15.719], [4.438, 7.258, 12.215], [9.034, 8.718, 16.508], [0.881, 5.73, 16.137], [5.912, 2.915, 14.737], [7.315, 7.926, 14.842], [0.798, 0.705, 15.46], [7.916, 4.109, 12.91], [0.378, 8.683, 17.957], [7.158, 9.416, 18.0], [7.751, 2.749, 14.208]]}, "notes_on_the_results": {"known_limit": "Where our DFT code holds a lanthanide's 4f shell in the core, it uses pslibrary's PAW files with an added f projector. That projector was set by agreement with VASP, so a repeat in VASP isn't wholly independent. "}, "run_times": ["melt and quench of 2 cells with the learned potential PET-MAD, 64 runs (164 atoms): 2,119 to 5,181 s each on 4 vCPUs (AMD EPYC, Intel Xeon).", "r²SCAN relaxation in our DFT code, 128 runs (164 atoms): 123 to 855 s each on 16 vCPUs (AMD EPYC, Intel Xeon).", "HSE06 single point in our DFT code, 4 runs (164 atoms): 440 to 937 s each on 16 vCPUs (AMD EPYC, Intel Xeon)."]}